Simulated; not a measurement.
{"formula": "Mn2FeNiN", "space_group": "P4/mmm", "property": "magnetic moments under pressure", "method": {"name": "r²SCAN, from cells of slightly less and more volume with the shape and atoms relaxed, at 0 K", "program": "dft", "known_error": "In our tests of r²SCAN on three strongly magnetic metals, the net moment's fall with pressure was within 12% of the measured one in two of them, but three times too small in YFe₂, and in 29 crystals whose d ln m/d ln V was 1 or more, another meta-GGA found no magnetic order in half, and typically differed by a factor of two in the rest."}, "notes": ["r²SCAN can give V, Cr or Mn moments that are too large, or that the real metal lacks, and may then make it far too soft. In one test, on ten metals in which a third or more of the atoms were of those elements and had at least 1 μB, three bulk moduli were 24 to 43% below the measured ones, and the rest within 18%.", "The remaining notes are on the crystal's structure and ground state.", "r²SCAN can give a metal moments that are too large, or that the real one lacks, and can choose the wrong order.", "r²SCAN's large moments on Mn made several metals' volumes over 5% too large in our tests."], "values": {"log_moment_slope_with_log_volume": 0.48, "hydrostatic_bulk_modulus_GPa": 169}, "structure": {"cell": {"a": 3.904, "c": 3.796}, "sites": [["Mn", "2e", 0, 0.5, 0.5], ["Fe", "1a", 0, 0, 0], ["Ni", "1c", 0.5, 0.5, 0], ["N", "1b", 0, 0, 0.5]], "relaxed_in": "r²SCAN", "starting_structure": "a calculated one from the Alexandria database"}, "ground_state": {"method": "r²SCAN", "program": "dft", "energy_above_hull_meV_per_atom": 113, "magnetic_order": "ferromagnetic"}, "notes_on_the_results": {"notes": ["With 2% less and more volume (steps of 0.02 in ln V), and the shape and atoms relaxed, in the same magnetic order, the pressure changes by +3.58 and −3.20 GPa, which is a bulk modulus of 169 GPa. Each 1% of volume changes a by 0.35% and c by 0.30%.", "The integral of the spin density's size, which is 2.31 μB per atom, changes by −0.94% when squeezed and by +0.98% when stretched, so d ln m/d ln V is 0.48. The net moment changes by −0.071 and +0.075 μB per formula unit."]}, "run_times": {"this_property": ["r²SCAN relaxation in a fixed cell, 5 runs (5 atoms, 1,458 k-points, spin-polarised, 1 step): 6 to 17 s each on 16 vCPUs (Intel Xeon), summing to 53 s."]}}